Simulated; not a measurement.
{"formula": "Mg2GaAl", "space_group": "P2_1/m", "property": "plasma frequency and Fermi velocity", "method": {"name": "r²SCAN", "program": "The DFT code and BoltzTraP2 26.3.1", "known_error": "In our tests on 28 metals, its plasma frequencies missed the measured ones by 13% in the median and were mostly too high, most of all in the magnets Fe and FeSn, at 1.7 and 2.6 times the measured."}, "notes": ["BoltzTraP2 interpolated the bands from 2585 irreducible k-points. The sums over the Fermi surface are at 300 K, without spin–orbit coupling. The plasma frequency is Drude's, unscreened. All electrons are taken to have one mean free path λ, which isn't calculated. Correlations that make electrons heavier are left out."], "caution": "The crystal's structure or ground state is in some doubt; see the notes after the results.", "structure": {"cell": {"a": 5.35, "b": 4.16, "c": 7.675, "beta": 107.23}, "sites": [["Mg", "2e", 0.1911, 0.25, 0.4213], ["Mg", "2e", 0.7321, 0.25, 0.9314], ["Ga", "2e", 0.1536, 0.25, 0.7922], ["Al", "2e", 0.6236, 0.25, 0.2863]], "relaxed_in": "r²SCAN", "starting_structure": "a calculated one from the Alexandria database"}, "values": {"plasma_frequency_eV": 6.22, "rms_fermi_velocity_1e5_m_per_s": 10.1, "resistivity_times_mean_free_path_1e-16_ohm_m2": 13.9, "lowest_plasma_frequency_eV": 4.5, "highest_plasma_frequency_eV": 7.71, "resistivity_times_mean_free_path_along_best_axis_1e-16_ohm_m2": 9.96, "resistivity_times_mean_free_path_along_worst_axis_1e-16_ohm_m2": 22.9}, "ground_state": {"method": "r²SCAN", "program": "dft", "energy_above_hull_meV_per_atom": 63, "magnetic_order": "none"}, "notes_on_the_results": {"notes": ["The plasma frequency is 7.71 eV along [101], 6.04 along b and 4.50 at 20° from [10−1], with a root mean square of 6.22. On their own k-mesh, these sums have 0.30 states per eV and atom at the Fermi level.", "The resistivity times λ is 9.96 × 10⁻¹⁶ Ω m² along [101], 14.1 along b and 22.9 at 20° from [10−1], with a harmonic mean of 13.9.", "The remaining notes are on the crystal's structure and ground state.", "Started from a learned potential's guess instead, DFT relaxes the crystal into another form, with space group Cmcm and 18.71 Å³ per atom, which is 16 meV per atom lower, and which the energy above the hull doesn't count."]}, "run_times": {"this_property": ["r²SCAN single point with band energies, 7 runs (8 atoms, 280 k-points): from 7 s (bands at 944 k-points) to 45 s (bands at 2,585 k-points) on 16 vCPUs, summing to 1.9 min.", "BoltzTraP2, band interpolation and Boltzmann transport, 4 runs (8 atoms, 6 bands): from 9 s (144 irreducible k-points) to 38 s (2,585 irreducible k-points) on 4 vCPUs (AMD EPYC), summing to 73 s.", "Together these used 35 vCPU-minutes."]}}